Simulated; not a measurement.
{"formula": "LaCu4P3", "space_group": "P4/nmm", "property": "vacancy", "of": {"defect": "Cu vacancy", "charge": 0}, "method": {"name": "r²SCAN supercell, relaxed in a fixed cell", "program": "dft", "known_error": "In 25 pure metals the vacancy's energy was 0.3 eV from the measured one on average and up to 1.1 eV off; no alloy or metallic compound was checked, and of magnetic compounds only two oxides, whose O vacancies were 0.3 and 0.9 eV too high."}, "notes": ["It is in a supercell of 64 atoms that repeats every 11.0 Å.", "In the compound the chemical potential of Cu is at most its element's, and wherever it is lower, the vacancy costs less by as much."], "values": {"formation_energy_with_its_atom_put_in_its_element_eV": 0.07, "the_same_with_no_atom_moved_eV": 0.17, "element_as": "fcc Cu (space group Fm-3m)", "change_of_net_moment_muB": 0.0}, "structure": {"origin_choice": 2, "cell": {"a": 5.799, "c": 7.311}, "sites": [["La", "2c", 0.25, 0.25, 0.025], ["Cu", "8j", 0.0228, 0.0228, 0.6725], ["P", "2c", 0.25, 0.25, 0.4703], ["P", "4f", 0.75, 0.25, 0.1562]], "relaxed_in": "r²SCAN", "starting_structure": "a measured one from the Crystallography Open Database"}, "ground_state": {"method": "r²SCAN", "program": "dft", "energy_above_hull_meV_per_atom": 11, "magnetic_order": "none"}, "notes_on_the_results": {"notes": ["Relaxing moves the nearest atoms: 4 P by 0.01 Å outwards on average; 3 Cu by 0.03 to 0.13 Å inwards.", "A learned potential (PET-OMat) gave DFT its first guess, and found no other low minimum by pushing the atoms around this vacancy."]}, "run_times": {"this_property": ["The learned potential PET-OMat, relaxations of a supercell with a vacancy (63 atoms, 1 defect position): 44 s on 16 vCPUs (AMD EPYC).", "r²SCAN relaxation in a fixed cell, 2 runs (16 k-points, 4 steps): 39 s (63 atoms) and 44 s (64 atoms) on 16 vCPUs (AMD EPYC).", "r²SCAN single point, 5 runs: from 12 s (16 atoms, 576 k-points) to 2.8 min (63 atoms, 144 k-points) on 16 vCPUs (AMD EPYC), summing to 5.8 min.", "r²SCAN single point (16 atoms, 64 k-points): 11 s on 4 vCPUs (AMD EPYC).", "Together these used 2.1 vCPU-hours.", "Its runs, timed or not, include those on the perfect crystal, but not any shared ones behind its element's energy."]}}